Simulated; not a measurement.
{"material": "amorphous C₂₈N₂₈Si₂₆H₁₈ at 2.897 g/cm³", "family": "covalent amorphous films", "design": {"base": "C", "second": "N", "second_percent": 28, "third": "H", "third_percent": 18, "fourth": "Si", "fourth_percent": 26, "packing": 102}, "nominal_atomic_percent": {"C": 28.0, "H": 18.0, "N": 28.0, "Si": 26.0}, "method": "One cell of this glass, which learned potentials quenched from the melt and DFT then relaxed. One cell's values scatter about the glass's. Springs hindered gas molecules from forming while it was hot, and where there is Si they also hinder any O from bonding to C or H. The density is an input. So fast a quench leaves far more dangling bonds than a real film has, and the composition may really crystallise or unmix. VASP then calculated the cells in r²SCAN+rVV10 at one k-point, without spin. A cell counts as relaxed if no force is over 0.15 eV/Å. A learned potential proposes how the ions follow a strain or a field, and directions in which it slides are pinned. That can leave one cell's modulus a fifth too high. The moduli are Voigt's averages, an upper bound. Neighbours are counted within 0.4 Å of the sum of their covalent radii but not across four-membered rings, and their means are over the atoms other than hydrogen. The mean bond length averages each kind of bond's median, and leaves out bonds to hydrogen. The formation energy is from the elements' crystals and molecules, whose runs had their own cutoff and k-meshes, with no correction. The electrons' responses are plain r²SCAN's. The spectrum is of independent electrons on a finer mesh, with the empty bands raised by HSE06's shift. The index is at 633 nm, from ε∞ in a finite field, with that spectrum's dispersion. A defect's absorption can pull a cell's index below √ε∞.", "check_against_measurements": {"summary": "Against measurements on deposited films, at their measured densities, this method's mean error, and its root-mean-square error in a change, were: Young's modulus 15% high and 31% (9 cases, and 4 with no value); index 31% high and 76% (10 cases, and 7 with no value); dielectric constant κ 4% low and 23% (13 cases, and 1 with no value). Over amorphous materials of all sorts, they were 1% high and 2% for 50 bond lengths, and 1% high and 13% for 53 coordination numbers. The index did no better than predicting no change. No formation energy or thermal conductivity was compared.", "properties": {"Young's modulus": {"bar": "missed, with an error in a change of 31%, against a bar of 22% and 143% for predicting no change", "least_change_taken_as_resolved": "37%"}, "dielectric constant κ": {"bar": "missed, with an error in a change of 23%, against a bar of 15% and 40% for predicting no change", "least_change_taken_as_resolved": "27%"}, "mean bond length": {"bar": "missed, with an error in a change of 2.7% among films, against a bar of 2% and 22% for predicting no change", "least_change_taken_as_resolved": "4%"}, "mean coordination number": {"bar": "missed, with an error in a change of 13% (15% among films), against a bar of 10% and 69% for predicting no change", "least_change_taken_as_resolved": "17%"}}, "failed": {"refractive index": "an error in a change of 76%, against a bar of 3.5% and 18% for predicting no change"}}, "atoms_in_the_cell": {"C": 31, "H": 21, "N": 31, "Si": 29}, "density_g_per_cm3": 2.897, "youngs_modulus_gpa": 270.852, "mean_coordination": 3.593, "mean_bond_length_angstrom": 1.707, "formation_energy_ev_per_atom": -0.409, "pressure_gpa": 8.355, "bulk_modulus_gpa": 189.187, "shear_modulus_gpa": 107.362, "electronic_dielectric_constant": 5.481, "hse06_gap_between_levels_at_gamma_ev": 0.939, "failures": [], "structure_from_the_learned_potential": {"cubic_cell_side_angstrom": 9.8, "positions_angstrom": {"C": [[3.63, 5.319, 8.49], [5.09, 7.677, 3.626], [0.349, 0.037, 0.232], [1.77, 6.552, 7.377], [2.753, 7.814, 2.913], [7.754, 0.073, 9.224], [2.606, 4.907, 5.785], [1.763, 6.095, 6.101], [3.367, 3.461, 2.573], [0.484, 8.095, 2.038], [0.977, 8.687, 0.914], [8.351, 0.531, 1.926], [3.663, 7.045, 3.858], [3.73, 8.191, 1.744], [3.562, 5.599, 3.524], [3.092, 6.622, 8.112], [4.827, 4.76, 7.855], [5.069, 7.597, 2.098], [3.759, 3.36, 4.031], [0.551, 6.238, 5.241], [5.155, 1.929, 6.5], [3.339, 4.684, 4.542], [1.342, 7.392, 2.892], [3.316, 5.354, 0.981], [9.57, 4.891, 5.4], [3.442, 4.906, 2.283], [3.007, 4.687, 9.595], [0.748, 6.316, 3.713], [0.492, 6.587, 8.184], [4.172, 1.018, 5.923], [8.733, 0.325, 0.511]], "H": [[9.53, 6.232, 3.352], [1.227, 5.378, 3.414], [3.968, 2.879, 1.878], [3.742, 6.308, 0.781], [4.878, 8.767, 8.646], [2.915, 7.19, 9.018], [4.853, 3.316, 4.085], [3.813, 7.136, 7.489], [9.619, 5.855, 7.767], [0.304, 5.815, 1.344], [9.522, 4.466, 4.397], [1.92, 8.368, 0.513], [3.366, 7.136, 4.896], [0.777, 6.197, 9.164], [3.417, 7.933, 0.74], [5.856, 8.134, 1.602], [5.17, 6.554, 1.805], [2.335, 3.14, 2.461], [4.888, 5.076, 6.803], [3.188, 4.623, 6.651], [9.764, 7.094, 5.585]], "N": [[6.62, 7.203, 8.279], [0.047, 0.491, 7.23], [7.838, 8.13, 3.741], [1.14, 2.808, 0.673], [7.143, 3.674, 4.936], [7.337, 5.535, 2.974], [9.138, 3.106, 2.816], [5.661, 0.489, 1.46], [0.615, 3.539, 7.849], [6.505, 0.792, 4.26], [6.557, 2.917, 2.226], [9.346, 5.222, 1.019], [7.814, 7.508, 0.961], [8.334, 2.994, 9.782], [9.158, 0.712, 4.652], [7.71, 4.693, 7.616], [3.707, 0.538, 3.481], [9.537, 7.838, 8.343], [7.429, 9.134, 6.399], [5.74, 2.408, 9.335], [3.116, 2.313, 8.278], [1.918, 9.35, 5.316], [1.488, 2.244, 5.411], [2.417, 9.305, 8.004], [6.588, 5.055, 0.355], [7.883, 2.13, 7.036], [4.765, 8.37, 6.181], [3.031, 0.894, 0.698], [6.849, 6.422, 5.655], [4.856, 9.776, 8.716], [1.271, 0.928, 2.821]], "Si": [[9.496, 3.537, 1.146], [6.714, 3.344, 0.538], [2.182, 9.433, 3.621], [6.32, 7.774, 6.663], [3.313, 0.702, 8.842], [3.099, 1.89, 4.797], [4.75, 2.869, 7.974], [7.549, 3.842, 3.298], [0.703, 0.755, 5.726], [6.451, 5.478, 8.504], [1.467, 1.217, 1.141], [9.472, 1.421, 3.128], [6.06, 0.726, 9.595], [4.057, 0.176, 1.809], [0.732, 9.248, 8.327], [6.701, 2.236, 5.75], [6.7, 6.823, 3.996], [7.802, 4.99, 5.935], [4.956, 9.492, 4.629], [1.066, 3.755, 6.156], [7.813, 9.483, 4.774], [6.718, 1.219, 2.513], [7.962, 7.982, 9.111], [8.66, 3.317, 8.1], [3.31, 9.323, 6.498], [7.77, 5.857, 1.322], [1.926, 3.323, 9.025], [8.164, 0.51, 7.46], [8.513, 8.467, 2.21]]}}, "structure_relaxed_by_dft": {"cubic_cell_side_angstrom": 9.8, "positions_angstrom": {"C": [[3.65, 5.334, 8.6], [5.067, 7.635, 3.598], [0.347, 0.041, 0.199], [1.849, 6.577, 7.419], [2.748, 7.844, 2.889], [7.761, 0.071, 9.193], [2.644, 4.885, 5.811], [1.834, 6.089, 6.152], [3.566, 3.531, 2.467], [0.464, 8.081, 2.024], [1.002, 8.72, 0.928], [8.361, 0.473, 1.922], [3.618, 7.076, 3.864], [3.741, 8.138, 1.709], [3.452, 5.64, 3.541], [3.156, 6.668, 8.218], [4.8, 4.741, 7.867], [5.045, 7.502, 2.071], [3.789, 3.395, 3.966], [0.591, 6.244, 5.308], [5.205, 1.867, 6.531], [3.324, 4.7, 4.52], [1.31, 7.46, 2.933], [2.766, 5.445, 1.077], [9.606, 4.901, 5.414], [3.303, 4.992, 2.243], [3.036, 4.67, 9.656], [0.724, 6.373, 3.772], [0.527, 6.581, 8.181], [4.172, 1.026, 5.874], [8.763, 0.361, 0.474]], "H": [[9.484, 6.321, 3.465], [1.162, 5.432, 3.419], [4.378, 3.138, 1.864], [2.411, 6.457, 1.008], [4.839, 8.708, 8.722], [2.93, 7.264, 9.094], [4.867, 3.335, 4.183], [3.892, 7.193, 7.622], [9.686, 5.839, 7.724], [0.269, 5.816, 1.418], [9.573, 4.488, 4.401], [2.052, 8.669, 0.754], [3.335, 7.198, 4.905], [0.797, 6.173, 9.161], [3.446, 7.827, 0.717], [5.86, 7.987, 1.558], [5.059, 6.444, 1.784], [2.667, 3.004, 2.178], [4.865, 5.045, 6.809], [3.238, 4.569, 6.655], [0.009, 7.094, 5.685]], "N": [[6.615, 7.187, 8.261], [0.048, 0.446, 7.205], [7.824, 8.094, 3.738], [1.162, 2.808, 0.657], [7.181, 3.669, 4.927], [7.33, 5.519, 2.953], [9.155, 3.097, 2.807], [5.685, 0.443, 1.428], [0.659, 3.526, 7.854], [6.512, 0.751, 4.221], [6.605, 2.882, 2.211], [9.338, 5.225, 1.026], [7.793, 7.505, 0.936], [8.359, 2.997, 9.774], [9.166, 0.686, 4.633], [7.713, 4.686, 7.61], [3.713, 0.539, 3.44], [9.535, 7.809, 8.343], [7.445, 9.098, 6.379], [5.753, 2.388, 9.333], [3.129, 2.273, 8.233], [1.926, 9.361, 5.3], [1.501, 2.242, 5.382], [2.418, 9.289, 7.984], [6.591, 5.032, 0.341], [7.943, 2.149, 7.021], [4.774, 8.355, 6.147], [3.051, 0.907, 0.679], [6.856, 6.401, 5.639], [4.85, 9.722, 8.713], [1.281, 0.956, 2.808]], "Si": [[9.526, 3.541, 1.137], [6.732, 3.325, 0.524], [2.158, 9.436, 3.601], [6.314, 7.757, 6.642], [3.322, 0.678, 8.819], [3.124, 1.905, 4.723], [4.77, 2.839, 7.96], [7.569, 3.828, 3.289], [0.715, 0.749, 5.712], [6.429, 5.456, 8.489], [1.48, 1.219, 1.128], [9.471, 1.406, 3.113], [6.064, 0.703, 9.559], [4.073, 0.142, 1.77], [0.741, 9.215, 8.328], [6.705, 2.276, 5.801], [6.681, 6.79, 3.98], [7.831, 4.992, 5.928], [4.961, 9.522, 4.598], [1.098, 3.738, 6.156], [7.82, 9.457, 4.758], [6.733, 1.173, 2.492], [7.957, 7.974, 9.083], [8.701, 3.324, 8.096], [3.323, 9.32, 6.477], [7.752, 5.854, 1.3], [2.008, 3.311, 9.026], [8.164, 0.505, 7.425], [8.502, 8.434, 2.212]]}}, "run_times": ["melt and quenches on learned NEPs in LAMMPS, and an anneal on PET-MAD-S 1.6, 6 runs (112 to 114 atoms): 3,433 to 6,088 s each on 4 vCPUs (AMD EPYC, Intel Xeon).", "r²SCAN+rVV10 relaxation in VASP, 6 runs (112 to 114 atoms): 301 to 3,760 s each on 16 vCPUs (AMD EPYC, Intel Xeon).", "r²SCAN response to a field in VASP, with no result, 2 runs: 78 to 3,556 s each on 16 vCPUs (AMD EPYC).", "r²SCAN+rVV10 elastic constants in VASP, 6 runs (112 to 114 atoms): 690 to 1,161 s each on 16 vCPUs (AMD EPYC, Intel Xeon).", "HSE06 levels in VASP, 4 runs (112 to 114 atoms): 74 to 1,161 s each on 16 vCPUs (AMD EPYC, Intel Xeon).", "r²SCAN optical spectrum in VASP, 4 runs (112 to 114 atoms): 286 to 527 s each on 16 vCPUs (AMD EPYC, Intel Xeon).", "r²SCAN response to a field in VASP, 2 runs (112 to 113 atoms): 1,001 to 1,633 s each on 16 vCPUs (Intel Xeon).", "r²SCAN+rVV10 force constants in VASP, 2 runs (112 to 113 atoms): 536 to 846 s each on 16 vCPUs (AMD EPYC, Intel Xeon)."]}